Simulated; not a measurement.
{"formula": "La5Sn2Sb", "space_group": "I4/mcm", "property": "electric field gradients and quadrupole couplings", "method": {"name": "r²SCAN", "program": "dft", "known_error": "In our tests on 74 crystals, none a known magnet or with a U, 83 quadrupole couplings lay typically 10% from the measured ones, but small ones can be far off, and in four salts with nearly degenerate d orbitals Fe's Mössbauer splittings were mostly 1.6 to 3 times too large."}, "notes": ["The gradients are for atoms at rest. Vzz is the tensor's principal value of largest size. A coupling is the size of eQVzz/h, for the isotope's tabulated quadrupole moment Q (Stone, IAEA, INDC(NDS)-0833, 2021). A site's number counts its element's sites in the structure's order.", "Spin–orbit coupling is left out, which can move the gradients at and beside Sn and Sb. In our tests it moved some heavy elements' by next to nothing, and Bi's in Bi₂Se₃ by over half.", "The gradients are those of the magnetic state, whose order, uneven filling of the orbitals or slight distortion can give a site a gradient or an asymmetry that the structure's symmetry forbids. Where it makes a site's atoms differ, the largest is given. An NQR line leaves out the hyperfine field of that order, which would split it.", "The remaining notes are on the crystal's structure and ground state.", "r²SCAN can give a metal moments that are too large, or that the real one lacks, and can choose the wrong order."], "caution": "Some of these results are doubtful; see the notes after them.", "structure": {"cell": {"a": 8.581, "c": 14.556}, "sites": [["La", "4c", 0, 0, 0], ["La", "16l", 0.1615, 0.6615, 0.1491], ["Sn", "8h", 0.3628, 0.8628, 0], ["Sb", "4a", 0, 0, 0.25]], "relaxed_in": "r²SCAN", "starting_structure": "a guess, made by putting other elements into a known structure and scaling its cell"}, "values": {"sites": {"La1": {"Vzz_1e21_V_per_m2": 17.2, "asymmetry": 0.0, "isotope": "139La", "quadrupole_coupling_size_MHz": 85.6, "highest_NQR_line_MHz": 18.3}, "La2": {"Vzz_1e21_V_per_m2": 2.25, "asymmetry": 0.74, "isotope": "139La", "quadrupole_coupling_size_MHz": 11.2, "highest_NQR_line_MHz": 2.26}, "Sn": {"Vzz_1e21_V_per_m2": 11.7, "asymmetry": 0.83}, "Sb": {"Vzz_1e21_V_per_m2": 0.03}}}, "ground_state": {"method": "r²SCAN", "program": "dft", "energy_above_hull_meV_per_atom": 40, "magnetic_order": "ferromagnetic"}, "notes_on_the_results": {"notes": ["By Löwdin's projections, Sb's p orbital along the axis of Vzz holds 1.30 electrons, and the two across it 1.28 each on average. These counts move charge from anions to cations, so they compare only between sites with like neighbours, and to about 0.03 electron. In our tests an imbalance of under 0.2 electron followed the gradient poorly.", "At La1, La2 and Sn, a coarser mesh of k-points may change the gradient by up to a quarter, or by 0.04 × 10²¹ V/m² where it is small.", "At Sb the asymmetry comes out as 0.00, with Vzz along c (towards a neighbouring La), and 121Sb's coupling and highest NQR line as 0.368 and 0.11 MHz. Only Vzz is given as a value, and it shows only that the gradient is near zero, since in a metal so small a one may be mostly the k-mesh's noise.", "Where the asymmetry is near 1, Vzz's sign and axis say little."]}, "run_times": {"this_property": ["r²SCAN single point with electric field gradients, 2 runs (16 atoms, spin-polarised): 57 s (200 k-points) and 2.2 min (432 k-points) on 16 vCPUs.", "r²SCAN single point (16 atoms, 200 k-points, spin-polarised): 75 s on 16 vCPUs (AMD EPYC).", "Together these used 70 vCPU-minutes."]}}